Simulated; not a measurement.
{"film": "Mo", "face": "Mo(111)", "precursor": "MoF6", "co_reactants": ["NH3"], "about": "A calculated cycle of thermal atomic layer deposition (ALD), in growth on one face of the film itself, so it says nothing of nucleation on another material. Its values are calculated, and use a measurement only where they say so. The precursor and the process may never have been tried, and volatility wasn't calculated. * marks an adsorbed species, (g) a gas and (s) a solid. Formulas show which atoms are joined, and no multiple bonds.", "caveat": "In rev-vdW-DF2's tests of this slab with Cl, CO and an adatom, a finer k-mesh than the energies' moved an energy of adsorption by up to 0.03 eV (1.5%), a wider cell (where the site was the same) by 0.010 eV (0.6%), and more held layers by 0.06 eV (3.7%), where the percentages are of those energies' mean size.", "series": ["Thermal ALD on Mo(111) with NH3, in which the metal's precursor changes", "Thermal ALD on Mo(111) from MoF6, in which the co-reactant changes", "Thermal ALD from MoF6 and NH3, in which the film or its face changes"], "conditions": "MoF6 at 10 Pa for 2 s, then NH3 at 100 Pa for 10 s, each followed by 5 s in vacuum.", "method": {"slab": "The slab was cut from the crystal at rev-vdW-DF2's lattice (a = 3.149 Å), and is 9.7 Å thick, with its lowest 50% of atoms held. In rev-vdW-DF2 its surface energy is 8% above that of the lowest face that was tried, (110).", "dft": "Plane-wave PAW DFT in our DFT code. Each adsorbed fragment and each step was calculated alone on a slab about 11 to 14 Å wide. Learned potentials proposed poses and paths, and rev-vdW-DF2 gave the structures and the adsorbates' harmonic vibrations. r²SCAN+rVV10, optB88-vdW and RPBE are single points on those. optB88-vdW is close kin to rev-vdW-DF2, so their agreement shows little. RPBE has no dispersion, and can leave a molecule unbound on those structures, which acts as a false barrier to its landing, so its kinetics means little for bulky precursors.", "network": "The steps were listed by rule: the loss of each ligand, the scissions of small fragments, chosen transfers of H and of ligands, and the ways to volatile products. A step outside that list may be faster. A metal complex or silane that any of our cycles doses is taken only in the pose in which it lands, even where a step makes it on the face. Some have a form that is lower by 0.2 to about 2 eV, so such a step can be far too slow.", "rates": "Harmonic transition-state theory, on the adsorbates' own modes less a saddle's lowest, with those under 50 cm⁻¹ raised to that, and ideal gases with their full entropy. There's no tunnelling, and equivalent paths count once. Diffusion and a molecule's landing in its adsorbed state are assumed to have no barrier. An atom joins or leaves a solid, with no barrier, as a bare adatom. On a flat face a lone one usually lies well above the solid, so the last ligand may leave more easily at a real step or island. A metal atom can also do so with one of the face's O, as at a kink, and in a further run with one halogen. Either can give etching, which may or may not be real. Where DFT's layers of a compound film's own elements, or of Al or Zn, gather into islands, atoms also pass straight between those and the solids, which can speed etching as well as growth, though a step's values are a lone adatom's. Other atoms first have to leave theirs.", "simulation": "Our own mean-field rate equations, with 15 sites a nm² and nothing fitted to measurements, ran from the clean face for up to 100 cycles. Residues can go on building up for thousands, so even a growth that isn't marked as still changing may later fall, or stop. By-products never return, one with a metal, Si or B but no C or H leaves no faster than its vapour pressure in that functional allows (where it isn't also a reactant, and the calculated solids and 100 Pa of O2 can make it up; RPBE's is often many powers of ten above the others', and can give false etching), and the face keeps its structure. In a cycle, residues stay on top and block the face, and a solid that their chemical potentials favour is only noted. The precursor was also run by itself, on the steps that all its cycles on this face share, and once more with its metal's carbides, nitrides, oxides and phosphides free to grow and one atomic layer of the film within reach. Any carbon of its own can also become graphite, with no barrier, in a third such run, and in no other. In those three its own O, and its N except on a nitride, are crowded as its other fragments are. No other solid has a surface of its own, so the model can miss the growth of an oxide that ends a real window. The cycles ended sooner only where they repeated exactly, or were very slow to integrate. Any others are marked as still changing if their deposit varied by over 5% plus 0.005 atoms a nm² in the last 30, unless they swing. A swing's mean can depend on the time steps. Bare foreign adatoms that are under 1e-20 a site name no solid, unless the face also holds islands of them, or bare carbon chains.", "crowding": "A fragment's binding weakens as in DFT's layers of it, or of one with the same two or more atoms other than H, and steeply beyond the densest, which a small cell can make too sharp for a large ligand. Any other, and NH3, is raised by the layer's spreading pressure times its van der Waals footprint, and if it's volatile by at most its binding. Any attraction in DFT's layers is left out, unless single atoms gather into islands. A gas with a calculated vapour pressure counts as volatile above 1e-4 Pa, a sharp switch that can itself start or stop the growth. Only this cycle's own layers lend their curves, so another cycle on this face may crowd the same fragment differently. A molecule that may lie on top of the layer takes almost no room, so one that evaporates slowly can pile up past a layer. A metal complex's saddle is raised as its reactants are, and any other by the mean of its two sides. There are no hydrogen bonds between unlike species, so NH3 and H2O are hindered too much. In 5678 of our rev-vdW-DF2 calculations of a fragment or a saddle in a layer of another, made after this rule was chosen, the mean rise was 0.52 eV, and 0.80 eV by this rule, whose mean error was 0.50 eV (77% of the rises' mean size). 40% of those layers were of O, CO, Cl or F, and 75% on pure metals. A full layer can jam, since a step's products need their whole size in it, which can give a false lack of growth. Growth can be very sensitive to those sizes: making one residue 7% smaller cut one cycle's a hundredfold, and giving fragments that differ only in H their own sizes, in place of one, moved some onsets by over 200 K, in several functionals alike. The model also assumes that H crowds only H, that bare metal atoms crowd only each other, that a co-reactant's own O, N, halogen, Si, B, Al or Zn species crowd only each other (but for O beside a halide or oxide precursor), and that all the rest crowd each other. In DFT's layers those groups do crowd each other. The assumption stands in for a real layer's defects and for reactions on top of it, so the groups' amounts can add up to more than a real face holds. One further run has a single group."}, "checks_against_measurements": ["This model missed our pass mark against published processes (70% of each outcome right, and temperatures within 50 K, better than guessing their median and 75% in order). So did an earlier version, whose cases guided its changes. It ran at its own doses, on flat faces, and is fitted to no case, but wasn't built blind to any. Growth counted, self-limited or not, at any temperature that the paper tried, unless one foreign solid stayed favoured. The figures are rev-vdW-DF2's. Its new cases are too few for a pass. Of 6 processes that grew the metal, it grew it in 3, but all of those are just old cases with one more dose. In 6 that grew an oxide or a nitride, it grew no metal, but nothing else either. For 7 precursors, its temperatures of decomposition were a mean 219 K from the published ones (42% of the absolute temperature; +162 K with its sign), or 120 K (23%; +40 K) if their carbon can become graphite, against 85 K for guessing their median. Many of the published ones are only upper bounds, and one is disputed. On the old cases, which are no test of the changes, it grew the metal in 19 of the 24 that did (RPBE in 4, and rev-vdW-DF2 in 2 if every adsorbate crowds every other), and wrongly in 3 of the 11 that didn't. It was off by 78 K (16%; +58 K) in 18 lowest reported temperatures of growth, against 47 K for guessing, and by 267 K (50%; +255 K) in 8 of decomposition, or 126 K (24%; +37 K) with graphite, against 86 K. Temperatures outside 50 to 650 °C count as those ends, and without graphite 9 of the 15 precursors didn't decompose below 650 °C. Most of the processes that grew the metal burn the ligands of Ru, Rh or Ir, and none confirms the model's growth from a chloride, or of a silicide or an aluminide.", "The model also missed our pass mark on published processes for Co, Cu, Ni, Pt, W and four nitrides, with no silicide or aluminide among them. They were listed beforehand, but the model was then changed after runs on closely related cycles, and a few weren't calculated. In rev-vdW-DF2 it grew the metal in 13 of 15 that did (7 if every adsorbate crowds every other, and 4 in RPBE), though two of those were only a Cu precursor's own decomposition. The count stayed at 13 until more of nitrogen's steps were added, which made it 14, but that came after these results had been seen, so the gain is no test. It grew the metal in just 2 of 12 more that had been set aside as poorer tests. It grew a conducting nitride in 2 of 10 that did, and only from 450 °C. Of 28 that gave an oxide, another nitride or nothing, it wrongly grew the conductor in 11 (4 with that crowding), and nothing in 14. With O₂ or O₃ as the only co-reactant, all 12 processes of Co, Cu, Ni and W really gave oxides, but it gave the metal in 7. It was off by a mean 122 K (23% of the absolute temperature; +89 K with its sign) in 11 lowest reported temperatures of growth, most of all on the nitrides, against 79 K for guessing their median. In 11 temperatures of decomposition, many only bounds and none on Cu or Ni, it was off by 264 K (51%; +264 K), or 135 K (26%; +84 K) with graphite, against 66 K. Those figures count as 650 °C the 2 that didn't grow below that, and the 7 that didn't decompose (1 with graphite).", "Against the tabulated enthalpies of 26 whole reactions of 12 precursors (halides, carbonyls and RuO₄), for each molecule of precursor, the mean absolute error was 1.57 eV (47% of the mean size) in rev-vdW-DF2, 1.59 (47%) in r²SCAN+rVV10, 1.94 (57%) in optB88-vdW and 1.76 (52%) in RPBE. Every one was too far uphill in every method, so the methods' spread doesn't show this error. VASP repeated three of them in all but RPBE, and was a further 0.05 to 0.36 eV uphill (2% to 13% of the error). In rev-vdW-DF2, 93 differences between them of over 0.3 eV (5.1 on average) were 15% off, and 95% had the right sign. So rev-vdW-DF2 missed our pass mark (0.5 eV and 15%). For 3 that burn two precursors' ligands, the mean absolute error was 5.53 eV (8.9% of the mean size) in rev-vdW-DF2, 4.46 (7.1%) in r²SCAN+rVV10, 5.67 (9.1%) in optB88-vdW and 4.88 (7.8%) in RPBE. So rev-vdW-DF2 missed our pass mark (the same).", "Against 15 barriers of small molecules on Ru, Rh, Ir and NiAl, derived from measurements (three are those of functionals that match molecular beams, one of them RPBE), the mean absolute error was 0.41 eV (46% of the mean size) in rev-vdW-DF2, 0.50 (55%) in r²SCAN+rVV10, 0.35 (39%) in optB88-vdW and 0.16 (18%) in RPBE. On average rev-vdW-DF2 put the 7 from the gas 0.56 eV (77%) too low, the 5 splittings on the surface 0.29 eV (31%) too low and the 3 recombinations 0.28 eV (22%) too high. In rev-vdW-DF2, 29 differences between them of over 0.2 eV (0.87 on average) were 58% off, and 86% had the right sign. So rev-vdW-DF2 missed our pass mark (0.2 eV and 25%, with differences under 50% off and 85% right in sign). RPBE met it. Trends between faces are barely tested. No measured case had a halogen, a precursor or a large ligand, or was on Mo or a silicide.", "Against 9 binding energies of H, O and small molecules on Ru, Rh and Ir, derived from measurements, the mean absolute error was 0.33 eV (29% of the mean size) in rev-vdW-DF2, 0.49 (43%) in r²SCAN+rVV10, 0.33 (29%) in optB88-vdW and 0.29 (25%) in RPBE. In rev-vdW-DF2, all of them were too strong. RPBE's error is mostly that of NH₃ and two alkanes, which it binds too weakly or not at all. In rev-vdW-DF2, 7 differences between them of over 0.2 eV (0.61 on average) were 25% off, and 100% had the right sign. So rev-vdW-DF2 missed our pass mark (0.2 eV and 25%, with differences under 50% off and 85% right in sign). Trends between faces are barely tested. No measured case had a halogen, a precursor or a large ligand, or was on Mo or a compound."], "this_network": {"fragments": 22, "steps": {"with a saddle": 27, "with no saddle on their lowest proposed path": 1, "with an estimated top": 1, "dropped, since a fragment of theirs falls apart by itself": 2}, "layers": 6}, "how_steps_are_given": "Each functional's list is the reaction energy and the barrier (electronic, in eV), and log10 of the rate constant per second at 200, 300 and 400 °C. All are for the bare face, and count from reactants that lie apart, so crowding changes them. A rate is the constant times each reactant's coverage, and a landing's is for one site at its dose's pressure. The bonds and the prefactor are rev-vdW-DF2's, and the prefactor goes with the electronic barrier at 300 °C. The lists of fastest steps rank only scissions, chosen transfers and desorption, and not additions or most other reverse steps, which may be faster.", "cycle": {"simulation": "rev-vdW-DF2's at 400 °C", "outcome": "etching", "route": "A closed route for one unit of film, which doesn't run at any useful rate. It's pieced together from the commonest steps in any of that simulation's cycles, with a preference for taking up a co-reactant and for ordinary by-products.", "net": {"reaction": "MoF6(g) + 2 NH3(g) → Mo(s) + N2(g) + 6 HF(g)", "electronic energy, and free energy at 200, 300 and 400 °C with each gas at 1 bar, in eV": {"rev-vdW-DF2": [3.12, 0.22, -0.34, -0.89], "r²SCAN+rVV10": [3.53, 0.62, 0.07, -0.49], "optB88-vdW": [3.42, 0.52, -0.04, -0.59], "RPBE": [2.75, -0.16, -0.71, -1.27]}, "agreement": "The functionals disagree on the sign at 300 °C, where they differ by up to 0.78 eV, or 269% of its mean size.", "by_other_methods": {"about": "Enthalpy at 298 K, partly from measurement. The gases and the solid's free atoms are in each method, in Gaussians, with rev-vdW-DF2's vibrations. The atoms condense by their elements' measured enthalpies of sublimation (CRC Handbook, 2000), and a compound forms from its elements in rev-vdW-DF2. It has no spin–orbit coupling, whose lowering of a heavy atom would put deposition further downhill. No rate or simulation uses it. Against the tabulated enthalpies of 12 reductions of gaseous halides and oxides by H₂, the mean absolute error was 0.46 eV (20% of the mean size) in ωB97M-V, 0.55 (23%) in ωB97M(2) and 0.35 (15%) in CCSD(T). So ωB97M-V missed our pass mark (0.5 eV and 15%). On the 26 reactions by which the slabs' methods were checked, the mean absolute error was 0.72 eV (21% of the mean size) in ωB97M-V, 0.85 (25%) in ωB97M(2) and 0.32 (9.4%) in CCSD(T). On the 3 that burn ligands, the mean absolute error was 1.68 eV (2.7% of the mean size) in ωB97M-V, 1.68 (2.7%) in ωB97M(2) and 0.32 (2.1%) in CCSD(T) (on the 1 that gave a value). No scored case had Rh or Ir.", "enthalpy_at_25_°C_eV": {"CCSD(T)": -0.09, "ωB97M-V": 0.56, "ωB97M(2)": 0.81}}}, "doses": [{"dose": "MoF6", "sum": "MoF6(g) → Mo(s) + 6 F*", "steps": [{"step": "MoF6(g) → MoF6*", "rev-vdW-DF2": [-3.25, 0.0, 3.7, 3.7, 3.7], "r²SCAN+rVV10": [-4.07, 0.0, 3.7, 3.7, 3.7], "optB88-vdW": [-3.51, 0.0, 3.7, 3.7, 3.7], "RPBE": [-2.6, 0.0, 3.7, 3.7, 3.7]}, {"step": "MoF6* → MoF5* + F*", "rev-vdW-DF2": [-2.36, 0.08, 10.4, 10.5, 10.6], "r²SCAN+rVV10": [-2.43, 0.0, 12.9, 12.7], "optB88-vdW": [-2.21, 0.06, 10.6, 10.7, 10.8], "RPBE": [-1.73, 0.35, 7.5, 8.1, 8.6], "bonds_at_the_saddle": "Mo–F 2.20 Å", "log10_prefactor": 11.2}, {"step": "MoF5* → MoF3* + 2 F*", "note": "Its lowest proposed path had no saddle. Any further barrier is the height of a pose on that path over the lowest one. In DFT further bonds parted beyond its top. No minimum was found for MoF4*, whose pieces stand for it.", "rev-vdW-DF2": [-2.02, 0.1], "r²SCAN+rVV10": [-1.79, 0.13], "optB88-vdW": [-2.01, 0.12], "RPBE": [-2.52, 0.15], "log10_prefactor": 14.0}, {"step": "MoF3* → MoF2* + F*", "rev-vdW-DF2": [0.0, 0.18, 11.0, 11.3, 11.5], "r²SCAN+rVV10": [0.08, 0.24, 10.3, 10.8, 11.1], "optB88-vdW": [-0.01, 0.17, 11.1, 11.4, 11.6], "RPBE": [-0.1, 0.1, 11.8, 12.0, 12.1], "bonds_at_the_saddle": "Mo–F 3.01 Å", "log10_prefactor": 12.9}, {"step": "MoF2* → MoF* + F*", "rev-vdW-DF2": [0.12, 0.29, 9.8, 10.4, 10.8], "r²SCAN+rVV10": [0.23, 0.38, 8.9, 9.6, 10.1], "optB88-vdW": [0.1, 10.0, 10.5, 10.9], "RPBE": [0.02, 0.21, 10.7, 11.1, 11.4], "bonds_at_the_saddle": "Mo–F 3.20 Å"}, {"step": "MoF* → Mo* + F*", "rev-vdW-DF2": [0.3, 0.48, 7.8, 8.7, 9.3], "r²SCAN+rVV10": [0.43, 0.6, 6.5, 7.7, 8.4], "optB88-vdW": [0.27, 0.45, 8.1, 8.9, 9.5], "RPBE": [0.21, 0.42, 8.5, 9.2, 9.8], "bonds_at_the_saddle": "Mo–F 3.62 Å", "log10_prefactor": 12.9}, {"step": "Mo* → Mo(s)", "reaction_energy_eV": {"rev-vdW-DF2": -0.21, "r²SCAN+rVV10": -0.24, "optB88-vdW": -0.19, "RPBE": -0.17}}]}, {"dose": "NH3", "sum": "2 NH3(g) + 6 F* → N2(g) + 6 HF(g)", "steps": [{"step": "NH3(g) → NH3*", "times": "2", "rev-vdW-DF2": [-1.09, 0.0, 5.3, 5.2, 5.2], "r²SCAN+rVV10": [-1.2, 0.0, 5.3, 5.2, 5.2], "optB88-vdW": [-1.09, 0.0, 5.3, 5.2, 5.2], "RPBE": [-0.68, 0.0, 5.3, 5.2, 5.2]}, {"step": "NH3* → NH2* + H*", "times": "2", "rev-vdW-DF2": [-0.69, 0.8, 5.3, 6.5, 7.3], "r²SCAN+rVV10": [-0.8, 0.83, 4.9, 6.2, 7.1], "optB88-vdW": [-0.7, 0.84, 4.9, 6.2, 7.0], "RPBE": [-0.55, 0.96, 3.6, 5.0, 6.1], "bonds_at_the_saddle": "N–H 1.39 Å", "log10_prefactor": 13.5}, {"step": "NH2* → NH* + H*", "times": "2", "rev-vdW-DF2": [1.0, 4.3, 5.8, 6.8], "r²SCAN+rVV10": [1.1, 3.2, 4.9, 6.1], "optB88-vdW": [-0.22, 1.07, 3.4, 5.1, 6.3], "RPBE": [-0.03, 1.14, 2.8, 4.5, 5.8], "bonds_at_the_saddle": "N–H 1.50 Å", "log10_prefactor": 14.5}, {"step": "NH* → H* + N*", "times": "2", "rev-vdW-DF2": [-0.36, 0.77, 6.6, 7.8, 8.6], "r²SCAN+rVV10": [-0.41, 0.8, 6.4, 7.6, 8.5], "optB88-vdW": [-0.37, 0.84, 6.0, 7.3, 8.2], "RPBE": [-0.4, 0.75, 6.9, 8.0, 8.8], "bonds_at_the_saddle": "N–H 1.36 Å", "log10_prefactor": 14.6}, {"step": "F* + H* → HF*", "times": "6", "rev-vdW-DF2": [1.51, 1.6, -3.3, -0.4, 1.7], "r²SCAN+rVV10": [1.59, 1.7, -4.3, -1.3, 0.9], "optB88-vdW": [1.6, 1.7, -4.3, -1.2, 1.0], "RPBE": [1.55, 1.69, -4.2, -1.2, 1.0], "bonds_at_the_saddle": "F–H 1.18 Å", "log10_prefactor": 13.7}, {"step": "HF* → HF(g)", "times": "6", "rev-vdW-DF2": [0.53, 0.53, 9.0, 9.9, 10.5], "r²SCAN+rVV10": [0.64, 0.64, 7.8, 8.9, 9.7], "optB88-vdW": [0.52, 0.52, 9.0, 9.9, 10.6], "RPBE": [0.26, 0.26, 11.9, 12.3, 12.6], "log10_prefactor": 14.5}, {"step": "2 N* → N2*", "rev-vdW-DF2": [1.75, 1.91, -6.9, -3.4, -0.9], "r²SCAN+rVV10": [1.78, 1.98, -7.8, -4.1, -1.5], "optB88-vdW": [1.78, 1.94, -7.2, -3.7, -1.1], "RPBE": [1.71, 1.89, -6.8, -3.3, -0.8], "bonds_at_the_saddle": "N–N 1.68 Å", "log10_prefactor": 13.3}, {"step": "N2* → N2(g)", "rev-vdW-DF2": [1.41, 1.41, 1.6, 4.1, 5.9], "r²SCAN+rVV10": [1.54, 1.54, 0.1, 2.9, 4.9], "optB88-vdW": [1.26, 1.26, 3.2, 5.4, 7.0], "RPBE": [0.43, 0.43, 12.0, 12.7], "log10_prefactor": 16.5}]}]}, "competing_reactions": {"fastest_steps_of_each_reactant_and_ligand": {"MoF6*": [{"step": "MoF6* → MoF5* + F*", "values": "as above"}, {"step": "MoF6* + H* → MoF5* + HF*", "note": "Its top isn't a converged saddle, but is held where a learned potential's was. In DFT further bonds parted beyond its top.", "rev-vdW-DF2": [-0.85, 8.2, 8.7, 9.1], "r²SCAN+rVV10": [-0.84, 0.02, 10.9, 11.0, 11.0], "optB88-vdW": [-0.62, 0.25, 8.5, 8.9, 9.3], "RPBE": [-0.18, 0.59, 4.9, 6.0, 6.8], "log10_prefactor": 11.1}, {"step": "MoF6* → MoF6(g)", "rev-vdW-DF2": [3.25, 3.25, -20.0, -14.2, -10.0], "r²SCAN+rVV10": [4.07, 4.07, -28.7, -21.3, -16.1], "optB88-vdW": [3.51, 3.51, -22.8, -16.4, -12.0], "RPBE": [2.6, 2.6, -13.2, -8.5, -5.2], "log10_prefactor": 14.4}], "NH3*": [{"step": "NH3* + N* → NH2* + NH*", "rev-vdW-DF2": [-0.32, 0.49, 8.3, 8.9, 9.4], "r²SCAN+rVV10": [-0.39, 0.53, 7.9, 8.6, 9.1], "optB88-vdW": [-0.33, 0.5, 8.2, 8.8, 9.3], "RPBE": [-0.14, 0.64, 6.7, 7.6, 8.2], "bonds_at_the_saddle": "N–H 1.21 Å, N–H 1.47 Å", "log10_prefactor": 13.2}, {"step": "NH3* + NH* → 2 NH2*", "rev-vdW-DF2": [-0.41, 0.51, 8.0, 8.7, 9.2], "r²SCAN+rVV10": [-0.53, 0.51, 8.0, 8.7, 9.2], "optB88-vdW": [-0.48, 0.45, 8.6, 9.2, 9.6], "RPBE": [-0.51, 0.36, 9.6, 10.0, 10.3], "bonds_at_the_saddle": "N–H 1.33 Å, N–H 1.28 Å", "log10_prefactor": 13.2}, {"step": "NH3* → NH2* + H*", "values": "as above"}, {"step": "NH3* → NH3(g)", "rev-vdW-DF2": [1.09, 1.09, 4.3, 6.1, 7.3], "r²SCAN+rVV10": [1.2, 1.2, 3.1, 5.1, 6.5], "optB88-vdW": [1.09, 1.09, 4.3, 6.1, 7.3], "RPBE": [0.68, 0.68, 8.6, 9.7, 10.4], "log10_prefactor": 15.7}]}, "the_precursor_alone": {"about": "One dose and purge of the precursor on the clean face at 400 °C, in rev-vdW-DF2's simulation.", "gases_given_off_less_taken_up_per_nm2": {"MoF5(g)": 46, "MoF6(g)": -42, "MoF4(g)": 0.0057}, "left_on_each_nm2": {"F*": 20, "Mo*": 0.97}, "doubt": "For its gases to leave at 400 °C, the model's crowding has to weaken their binding: MoF5's by at least 2.2 eV. On a real face they may stay, or react in another way.", "one_of_its_routes": "MoF6(g) → MoF5(g) + F*", "steps": [{"step": "MoF6(g) → MoF6*", "values": "as above"}, {"step": "MoF6* → MoF5* + F*", "values": "as above"}, {"step": "MoF5* → MoF5(g)", "rev-vdW-DF2": [4.95, 4.95, -33.0, -24.0, -17.7], "r²SCAN+rVV10": [5.63, 5.63, -40.2, -29.9, -22.7], "optB88-vdW": [5.0, 5.0, -33.5, -24.4, -18.0], "RPBE": [3.46, 3.46, -17.2, -10.9, -6.5], "log10_prefactor": 19.5}]}, "by_thermodynamics": {"about": "Each reactant's most favourable overall reaction by itself or with the film, whatever its rate, among the calculated solids and this network's gases, by rev-vdW-DF2's free energy at 300 °C.", "MoF6": "none", "NH3": {"reaction": "2 Mo(s) + NH3(g) → Mo2N(s) + 3/2 H2(g)", "electronic energy, and free energy at 200, 300 and 400 °C with each gas at 1 bar, in eV": {"rev-vdW-DF2": [-0.29, -0.78, -0.82, -0.86], "r²SCAN+rVV10": [-0.12, -0.61, -0.64, -0.69], "optB88-vdW": [-0.35, -0.84, -0.88, -0.92], "RPBE": [0.37, -0.12, -0.16, -0.2]}, "agreement": "The functionals agree on the sign at 300 °C, where they differ by up to 0.72 eV, or 115% of its mean size."}}, "decomposition_in_the_gas": {"method": "Single points in Gaussian bases in our DFT code, on PBE0-D3(BJ) structures, for the single steps that a search with the learned potential OrbMol-v2 found likeliest. Saddles have transition-state theory's rates, and bonds that break without one a ceiling, from rejoining at every collision. The rates are for 10 Pa of the vapour in 100 Pa of N2, and are forward ones alone, so less is lost where the products rejoin. Surfaces, chains and routes of several steps aren't counted, and can be far faster. Against 5 measured rates of silanes' and aluminium alkyls' eliminations at high pressure, the rates were off by a mean factor of 18.1 in ωB97M-V, 19.8 in PBE0-D3(BJ) and 86.0 in r²SCAN-D4. As free-energy barriers, in ωB97M-V, 8 differences between them of over 0.2 eV (0.68 on average) were 29% off, and 100% had the right sign. So ωB97M-V missed our pass mark (tenfold, with differences under 50% off and 85% right in sign). No transition metal's rate was checked, nor the slowing at low pressure. These rates aren't in the simulation.", "MoF6": {"fastest_at_400_°C": "MoF6 → MoF5 + F", "log10 of a ceiling on the calculated channels' forward rate per second at 200, 300 and 400 °C": {"ωB97M-V": [-19.4, -12.8, -8.2], "PBE0-D3(BJ)": [-20.0, -13.2, -8.6], "r²SCAN-D4": [-26.0, -18.2, -12.8], "ωB97M(2)": [-21.4, -14.5, -9.6], "CCSD(T)": [-19.9, -13.2, -8.6]}}, "NH3": {"fastest_at_400_°C": "NH3 → NH2 + H", "log10 of a ceiling on the calculated channels' forward rate per second at 200, 300 and 400 °C": {"ωB97M-V": [-38.2, -29.6, -23.6], "PBE0-D3(BJ)": [-36.8, -28.6, -22.7], "r²SCAN-D4": [-36.3, -28.1, -22.3], "ωB97M(2)": [-38.4, -29.8, -23.8], "CCSD(T)": [-37.9, -29.4, -23.5]}}}}, "simulated_growth": {"about": "Simulated every 25 °C. Growth is the metal's atoms a nm² in the last cycle, and counts from 0.15. It's unlimited, as in chemical vapour deposition, if it's over 30 or if a dose of the precursor by itself still deposits over a quarter as much after 200 to 1,900 s of it, on the shared steps, which lack any traps or routes that this cycle's add. That deposit may then still be changing, by tenfold or more. What one reactant deposits otherwise is named at about that share, and etching is a net loss of the metal. Such rates assume an endless supply of gas. Self-limited growth needn't be saturated, since the cycle may clear the residues that stop a reactant by itself. A window is where growth is self-limited, the metal's share of the deposit is within 9 at.% of the film's, the precursor doesn't go on depositing with its residues, and no foreign solid is named. One is named only if it's favoured at the end of every dose (in unlimited growth, of the precursor's), among the elements and the incomplete set of compounds, nearly all binary, that were calculated. The face also has to hold over one atom a nm² of each of its foreign elements, even if only in whole ligands, so a solid may be favoured within a window too. Of several, the one that gains most for each of its atoms is named, though another may be more stable. All four functionals put every checked deposition from a halide, a carbonyl or RuO4 too far uphill, by about half of its enthalpy's mean size, so a lack of growth, or etching, may be false even where they agree.", "doubt": "Near or below the simulated amounts of F* and N*, DFT's layers rebuild the face or react, so their saturation is unsure, and a real face may go on reacting.", "rev-vdW-DF2": {"outcomes": {"50 to 175 °C": "no growth of Mo, with solid MoN favoured", "200 to 225 °C": "etching, with solid MoN favoured", "250 to 275 °C": "etching, with solid Mo2N favoured", "300 to 650 °C": "etching"}, "°C": [100, 150, 200, 250, 300, 350, 400], "Mo in a cycle": [0, 0, -3.9, -3.9, -3.9, -4.2, -5.9], "Mo from the precursor alone": [0, 0, 0, 0, 0, 0, 0], "at_175_°C_where_the_cycles_give_no_growth": {"left_on_each_nm2": {"Mo*": 0.17}}}, "r²SCAN+rVV10": {"outcomes": {"50 to 150 °C": "no growth of Mo, with solid MoF3 favoured", "175 to 200 °C": "no growth of Mo, with solid MoN favoured", "225 to 250 °C": "no growth of Mo, with solid MoF3 favoured", "275 °C": "etching, with solid MoN favoured", "300 to 650 °C": "etching"}, "°C": [100, 150, 200, 250, 300, 350, 400], "Mo in a cycle": [0, 0, 0, -0.045, -4.0, -4.1, -4.1], "Mo from the precursor alone": [0, 0, 0, 0, 0, 0, 0], "at_250_°C_where_the_cycles_give_no_growth": {"left_on_each_nm2": {"F*": 15, "N*": 11, "Mo*": 0.17}}}, "optB88-vdW": {"outcomes": {"50 to 225 °C": "no growth of Mo, with solid MoN favoured", "250 to 275 °C": "etching, with solid MoN favoured", "300 to 650 °C": "etching"}, "°C": [100, 150, 200, 250, 300, 350, 400], "Mo in a cycle": [0, 0, 0, -3.9, -4.0, -4.2, -5.1], "Mo from the precursor alone": [0, 0, 0, 0, 0, 0, 0], "at_225_°C_where_the_cycles_give_no_growth": {"left_on_each_nm2": {"F*": 15, "N*": 12, "Mo*": 0.38}}}, "RPBE": {"outcomes": {"50 °C": "no growth of Mo", "75 to 150 °C": "no growth of Mo, with solid MoF3 favoured", "175 to 650 °C": "etching"}, "°C": [100, 150, 200, 250, 300, 350, 400], "Mo in a cycle": [0, -0.048, -220, -160, -130, -200, -420], "Mo from the precursor alone": [0, 0, -220, -160, -130, -200, -420], "at_150_°C_where_the_cycles_give_no_growth": {"left_on_each_nm2": {"F*": 11, "N*": 9.1, "Mo*": 0.33}}}, "rev-vdW-DF2, if every adsorbate crowds every other": {"50 to 75 °C": "no growth of Mo", "100 to 325 °C": "no growth of Mo, with solid MoF3 favoured", "350 to 650 °C": "etching"}, "rev-vdW-DF2, if a metal atom can join or leave the film with one halogen, as at a kink": {"50 to 75 °C": "no growth of Mo, with solid MoN favoured", "100 to 225 °C": "etching, with solid MoN favoured", "250 to 275 °C": "etching, with solid Mo2N favoured", "300 to 650 °C": "etching"}}, "one_simulated_cycle": {"about": "Cycle 4 of rev-vdW-DF2's simulation at 400 °C, on each nm². Only the largest amounts are given.", "doses": [{"dose": "MoF6", "gases_given_off_less_taken_up": {"MoF5(g)": 46, "MoF6(g)": -40, "N2(g)": 0.13, "MoF4(g)": 0.0057}, "left_after_its_purge": {"F*": 20, "N*": 6.7, "Mo*": 0.97}}, {"dose": "NH3", "gases_given_off_less_taken_up": {"H2(g)": 13000, "NH3(g)": -8600, "N2(g)": 4300, "HF(g)": 11, "MoF6(g)": 0.081, "MoF5(g)": 0.0071}, "left_after_its_purge": {"N*": 6.9, "F*": 3.3, "MoF2*": 1.2, "Mo*": 0.97, "MoF3*": 0.84, "MoF*": 0.18}}]}, "simulated_window_up_to_400_°C": {"rev-vdW-DF2": "none", "r²SCAN+rVV10": "none", "optB88-vdW": "none", "RPBE": "none", "agreement": "No functional has one.", "rev-vdW-DF2, if every adsorbate crowds every other": "none", "rev-vdW-DF2, if a metal atom can join or leave the film with one halogen, as at a kink": "none"}}